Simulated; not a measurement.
{"formula": "Cu2HgSiSe4", "space_group": "I-42m", "property": "second-order optical susceptibility", "method": {"name": "r²SCAN perturbation theory to third order, for the electrons at low frequency with the ions held", "program": "The DFT code, with our own scripts for the figures over directions", "known_error": "The error of these figures isn't known, since our tests against measurement counted no such run."}, "notes": ["The response has local fields but no excitons, and keeps r²SCAN's own gap, which is about 0.2 eV on its k-mesh, though a mesh can miss the band edges.", "The values leave out spin–orbit coupling.", "The remaining notes are on the crystal's structure and ground state.", "The ground state's two gaps alone don't show whether spin–orbit coupling has inverted the bands.", "r²SCAN puts Cu's and Ag's filled d levels too high, so such a compound's gap is typically 0.6 to 1.1 eV too narrow, and can close."], "caution": "Some of these results are doubtful; see the notes after them.", "structure": {"cell": {"a": 5.754, "c": 10.881}, "sites": [["Cu", "4d", 0, 0.5, 0.25], ["Hg", "2a", 0, 0, 0], ["Si", "2b", 0, 0, 0.5], ["Se", "8i", 0.2211, 0.2211, 0.3674]], "relaxed_in": "r²SCAN", "starting_structure": "a calculated one from the Alexandria database"}, "values": {"powder_d_pm_per_V": null, "largest_d_with_pump_and_harmonic_polarised_alike_pm_per_V": null}, "ground_state": {"method": "r²SCAN", "program": "dft", "energy_above_hull_meV_per_atom": 0, "magnetic_order": "none"}, "notes_on_the_results": {"notes": ["This run failed a check, so its figures are only in these notes, as calculated, and aren't given as values. In r²SCAN the gap is only 0.23 eV, which is too small for us to rely on a response of third order. In r²SCAN the least direct gap is only 0.23 eV, which is too small for us to rely on a response of third order. The program's own bound on the numerical error of its third-order response, in r²SCAN, stayed over a quarter of the largest entry on the meshes that were tried.", "d = χ⁽²⁾/2 in pm/V, with x, y and z along a, b and c: d₁₄ = −225, and symmetry gives the rest.", "Kurtz and Perry's root mean square over orientations, as for a powder, is 190 pm/V. With the pump and its harmonic polarised alike, d reaches 260 pm/V, at θ = 55° from z and φ = 45° from x.", "The electrons' refractive index at low frequency is 3.457 for light polarised across c and 3.162 along it. Miller's ratio, the powder's d over the cube of the mean susceptibility of 10.3, is 0.174 pm/V.", "The k-points, the basis and the real-space grids leave an error of up to about 100% of the largest entry of χ⁽²⁾. That is the program's own bound, whose part from the k-points was 2 to 25 times the true error in our tests. Where copper's 3d shell is filled, it lies too high in r²SCAN, which tends to make the gap far too narrow, so the electrons' response may be several times too large."]}, "run_times": {"this_property": ["r²SCAN DFPT Raman tensors and χ⁽²⁾ with their ground state, 2 runs (8 atoms): 22 min (4×4×4 k-mesh, 8×8×8 k-mesh for the field's response in a reduced basis) and 2.2 h (6×6×6 k-mesh, 1,200-point k-mesh for the field's response in a reduced basis) on 16 vCPUs (AMD EPYC)."]}}